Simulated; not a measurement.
{"formula": "SrTeO4", "space_group": "Pbcn", "property": "point defect", "of": {"defect": "N on O's site", "site": ["O", "8d", 0.1874, 0.4577, 0.5724]}, "method": {"name": "HSE06 supercell at one k-point, with the atoms held where r²SCAN left them after a search in PBEsol, and corrected for its size", "program": "VASP 6.6.1, with our DFT code for the band gap and the permittivities, and pydefect 0.10.1 for the correction", "known_error": "Only two deep acceptors' levels were checked, which were 0.06 and 0.13 eV deeper than measured."}, "notes": ["Charges from +1 to −1 were calculated, in a supercell of 96 atoms whose images lie 11.2 Å apart. There, at one mean-value k-point, away from Γ, VASP relaxed nine defect structures with PBEsol, and then, with r²SCAN, the best at each charge that the defect held. A relaxation stops, often at its first step in the second functional, once it is predicted to gain under 4 meV more in the first or 8 meV in the second, and that gain is counted. One that runs out of steps may have up to 50 meV left. The size correction (after Kumagai and Oba) uses a static permittivity of 7.2 to 12.7 by axis. Of two sites it is on the one that is lowest at a charge of −1, by 1.06 eV in PBEsol. Its other charges were started only there, and on another site its levels may differ.", "VASP then ran HSE06 on three of the defect's structures and on the perfect cell, with the atoms held. Those are the states that were stable in r²SCAN or might become so, and the hybrid hasn't tested any other charge. The valence-band top is the perfect cell's highest level, moved by r²SCAN's step from its k-point to the true top, and the gap of 4.3 eV is HSE06's by our DFT code. These values leave out spin–orbit coupling, which hardly changes the ground state's gap.", "Only the nearest neighbours are listed, so longer bonds may be left out.", "The remaining notes are on the crystal's structure and ground state.", "The gap in r²SCAN is typically 20 to 30% too narrow, by our tests."], "caution": "Some of these results are doubtful; see the notes after them.", "structure": {"cell": {"a": 5.6, "b": 13.15, "c": 5.03}, "sites": [["Sr", "4c", 0, 0.1664, 0.25], ["Te", "4c", 0, 0.4302, 0.25], ["O", "8d", 0.1874, 0.4577, 0.5724], ["O", "8d", 0.2143, 0.3333, 0.1314]], "relaxed_in": "r²SCAN", "starting_structure": "a measured one from the Crystallography Open Database"}, "values": {"host_band_gap_eV": 4.32, "stable_charges": [0, -1], "transition_levels": [{"charges": "0/-1", "above_valence_band_eV": 2.23, "below_conduction_band_eV": 2.09}]}, "ground_state": {"method": "r²SCAN", "program": "our DFT code", "energy_above_hull_meV_per_atom": 0, "magnetic_order": "none"}, "notes_on_the_results": {"notes": ["As the Fermi level rises through the gap, the defect's charge goes from 0 to −1. (0/−1) lies 2.23 eV above the valence-band top and 2.09 eV below the conduction-band bottom. No positive state was found to be stable in the gap.", "Counting from the valence-band top, the study from r²SCAN's energies, in the same gap, has (+1/0) at 0.18 eV; (0/−1) at 2.29 eV.", "At a charge of −1, it has 2 Te at 1.95 to 1.98 Å and 1 Sr at 2.52 Å, where O had 2 Te at 1.97 to 2.02 Å and 1 Sr at 2.55 Å. At a charge of 0, with one unpaired electron and 79% of the atoms' spin on one N, it has 2 Te at 2.06 Å and 1 Sr at 2.64 Å, where O had 2 Te at 1.97 to 2.02 Å and 1 Sr at 2.55 Å.", "HSE06 often makes so wide a gap too narrow, by a few tenths of an eV or, in the widest, by over 2 eV, so levels may lie further from one edge or both than is given, and one just inside the true gap may be missed."]}, "run_times": {"this_property": ["Our DFT code, r²SCAN single point (24 atoms, 24 k-points): 13 s on 4 vCPUs (Intel Xeon 6975P-C).", "Our DFT code, HSE06 single point with band energies (24 atoms, 18 k-points, bands at 1 k-point): 83 s on 16 vCPUs (AMD EPYC).", "Our DFT code, r²SCAN single point with band energies (24 atoms, 64 k-points, bands at 4 k-points): 21 s on 4 vCPUs (AMD EPYC).", "Our DFT code, r²SCAN DFPT Γ-point phonons, permittivity and Born charges with their ground state (24 atoms, 24 k-points, further k-points of its own for the field's response): 5.6 min on 4 vCPUs (Intel Xeon Platinum 8259CL).", "pydefect, finite-size charge corrections, 11 runs: 2 to 3 s each on 4 vCPUs (AMD EPYC), summing to 32 s.", "Its runs, timed or not, include those on the perfect crystal, and the semilocal search for the defect's structures."]}}